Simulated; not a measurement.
{"formula": "La2NiAu", "space_group": "P2_1/m", "property": "Bader charges", "method": {"name": "r²SCAN, with Bader's analysis of the density", "program": "our DFT code", "known_error": "In our tests on over 100 crystals, our DFT code's and VASP's mean charges of an element differed by 0.01 e in the median, and by about 0.3 e at most, in perchlorates, where our DFT code's match a calculation with all the electrons."}, "notes": ["A Bader charge is not an oxidation state: in a salt it's usually smaller, and in an alloy it also counts how the atoms share the space.", "Our own script averages the atoms' charges, and gives any maximum of the density on a bond between two like atoms of a non-metal or metalloid to those atoms.", "Electrons between the atoms, as in an electride, count as an atom's unless the density has a maximum there.", "The values leave out spin–orbit coupling."], "caution": "The crystal's structure or ground state is in some doubt; see the notes after the results.", "values": {"mean_charges_e": {"La": 1.32, "Ni": -1.15, "Au": -1.5}, "mean_basin_volumes_Å3": {"La": 24.0, "Ni": 23.3, "Au": 30.7}}, "structure": {"cell": {"a": 6.188, "b": 4.379, "c": 7.978, "beta": 109.45}, "sites": [["La", "2e", 0.226, 0.25, 0.4441], ["La", "2e", 0.2276, 0.25, 0.9166], ["Ni", "2e", 0.6842, 0.25, 0.2944], ["Au", "2e", 0.6598, 0.25, 0.7911]], "relaxed_in": "r²SCAN", "starting_structure": "a calculated one from the Alexandria database"}, "ground_state": {"method": "r²SCAN", "program": "our DFT code", "energy_above_hull_meV_per_atom": 30, "magnetic_order": "none"}, "notes_on_the_results": {"notes": ["The remaining notes are on the crystal's structure and ground state.", "The crystal lies 30 meV per atom above another structure of this formula, one built by analogy with a form of La₂NiSb, in space group Pnma."]}, "run_times": {"this_property": ["Our DFT code, r²SCAN single point with Bader charges (8 atoms, 420 k-points): 18 s on 16 vCPUs (Intel Xeon)."]}}